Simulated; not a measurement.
{"formula": "C13H15ClN2O", "space_group": "P2_1", "property": "electric field gradients and quadrupole couplings", "method": {"name": "r²SCAN+rVV10", "program": "dft", "known_error": "In our tests on 74 crystals, 83 quadrupole couplings of various elements lay typically 10% from the measured ones, and within 25% four times in five, though small ones can be far off."}, "notes": ["The gradients are for atoms at rest. Vzz is the tensor's principal value of largest size. A coupling is the size of eQVzz/h, for the isotope's tabulated quadrupole moment Q (Stone, IAEA, INDC(NDS)-0833, 2021). A site's number counts its element's sites in the structure's order.", "Our tests had no ²H, and no ¹⁴N in a molecule. Where water or a CH₃, NH₃ or NH₄ group turns, a measured coupling is an average, and can be far smaller.", "The remaining notes are on the crystal's structure and ground state.", "In a crystal of molecules, the gap in r²SCAN+rVV10 was typically 35 to 45% narrower than by G₀W₀ in our tests."], "caution": "Some of these results are doubtful; see the notes after them.", "values": {"sites": {"C1": {"Vzz_1e21_V_per_m2": 3.37, "asymmetry": 0.26}, "C2": {"Vzz_1e21_V_per_m2": 0.53, "asymmetry": 0.25}, "C3": {"Vzz_1e21_V_per_m2": -0.71, "asymmetry": 0.82}, "C4": {"Vzz_1e21_V_per_m2": 2.61, "asymmetry": 0.12}, "C5": {"Vzz_1e21_V_per_m2": 2.99, "asymmetry": 0.14}, "C6": {"Vzz_1e21_V_per_m2": 3.03, "asymmetry": 0.88}, "C7": {"Vzz_1e21_V_per_m2": 2.11, "asymmetry": 0.05}, "C8": {"Vzz_1e21_V_per_m2": 2.16, "asymmetry": 0.43}, "C9": {"Vzz_1e21_V_per_m2": 3.32, "asymmetry": 0.44}, "C10": {"Vzz_1e21_V_per_m2": 1.72, "asymmetry": 0.32}, "C11": {"Vzz_1e21_V_per_m2": 2.49, "asymmetry": 0.68}, "C12": {"Vzz_1e21_V_per_m2": 1.34, "asymmetry": 0.29}, "C13": {"Vzz_1e21_V_per_m2": -3.66, "asymmetry": 0.61}, "H1": {"Vzz_1e21_V_per_m2": 2.8, "asymmetry": 0.01, "isotope": "2H", "quadrupole_coupling_size_MHz": 0.194, "highest_NQR_line_MHz": 0.146}, "H2": {"Vzz_1e21_V_per_m2": 2.7, "asymmetry": 0.03, "isotope": "2H", "quadrupole_coupling_size_MHz": 0.187, "highest_NQR_line_MHz": 0.142}, "H3": {"Vzz_1e21_V_per_m2": 2.8, "asymmetry": 0.03, "isotope": "2H", "quadrupole_coupling_size_MHz": 0.193, "highest_NQR_line_MHz": 0.146}, "H4": {"Vzz_1e21_V_per_m2": 2.67, "asymmetry": 0.07, "isotope": "2H", "quadrupole_coupling_size_MHz": 0.184, "highest_NQR_line_MHz": 0.141}, "H5": {"Vzz_1e21_V_per_m2": 2.55, "asymmetry": 0.06, "isotope": "2H", "quadrupole_coupling_size_MHz": 0.176, "highest_NQR_line_MHz": 0.135}, "H6": {"Vzz_1e21_V_per_m2": 2.33, "asymmetry": 0.19, "isotope": "2H", "quadrupole_coupling_size_MHz": 0.161, "highest_NQR_line_MHz": 0.128}, "H7": {"Vzz_1e21_V_per_m2": 2.96, "asymmetry": 0.23, "isotope": "2H", "quadrupole_coupling_size_MHz": 0.204, "highest_NQR_line_MHz": 0.165}, "H8": {"Vzz_1e21_V_per_m2": 2.78, "asymmetry": 0.02, "isotope": "2H", "quadrupole_coupling_size_MHz": 0.192, "highest_NQR_line_MHz": 0.145}, "H9": {"Vzz_1e21_V_per_m2": 2.69, "asymmetry": 0.03, "isotope": "2H", "quadrupole_coupling_size_MHz": 0.186, "highest_NQR_line_MHz": 0.141}, "H10": {"Vzz_1e21_V_per_m2": 2.64, "asymmetry": 0.04, "isotope": "2H", "quadrupole_coupling_size_MHz": 0.182, "highest_NQR_line_MHz": 0.139}, "H11": {"Vzz_1e21_V_per_m2": 2.81, "asymmetry": 0.09, "isotope": "2H", "quadrupole_coupling_size_MHz": 0.194, "highest_NQR_line_MHz": 0.15}, "H12": {"Vzz_1e21_V_per_m2": 2.86, "asymmetry": 0.07, "isotope": "2H", "quadrupole_coupling_size_MHz": 0.198, "highest_NQR_line_MHz": 0.152}, "H13": {"Vzz_1e21_V_per_m2": 2.92, "asymmetry": 0.07, "isotope": "2H", "quadrupole_coupling_size_MHz": 0.202, "highest_NQR_line_MHz": 0.155}, "H14": {"Vzz_1e21_V_per_m2": 2.8, "asymmetry": 0.06, "isotope": "2H", "quadrupole_coupling_size_MHz": 0.194, "highest_NQR_line_MHz": 0.148}, "H15": {"Vzz_1e21_V_per_m2": 2.95, "asymmetry": 0.1, "isotope": "2H", "quadrupole_coupling_size_MHz": 0.204, "highest_NQR_line_MHz": 0.158}, "O": {"Vzz_1e21_V_per_m2": 16.0, "asymmetry": 0.85, "isotope": "17O", "quadrupole_coupling_size_MHz": 9.91, "highest_NQR_line_MHz": 2.68}, "N1": {"Vzz_1e21_V_per_m2": -8.31, "asymmetry": 0.33, "isotope": "14N", "quadrupole_coupling_size_MHz": 4.11, "highest_NQR_line_MHz": 3.42}, "N2": {"Vzz_1e21_V_per_m2": -6.56, "asymmetry": 0.3, "isotope": "14N", "quadrupole_coupling_size_MHz": 3.24, "highest_NQR_line_MHz": 2.67}, "Cl": {"Vzz_1e21_V_per_m2": 34.8, "asymmetry": 0.09, "Vzz_axis": "towards a neighbouring C", "isotope": "35Cl", "quadrupole_coupling_size_MHz": 68.7, "highest_NQR_line_MHz": 34.4}}}, "structure": {"cell": {"a": 8.603, "b": 6.962, "c": 9.528, "beta": 94.45}, "sites": [["C", "2a", 0.015, 0, 0.1721], ["C", "2a", 0.0356, 0.138, 0.626], ["C", "2a", 0.0672, 0.1572, 0.785], ["C", "2a", 0.12, 0.3575, 0.8357], ["C", "2a", 0.3113, 0.3596, 0.2717], ["C", "2a", 0.3413, 0.3134, 0.0143], ["C", "2a", 0.3679, 0.8109, 0.6714], ["C", "2a", 0.3767, 0.3797, 0.4071], ["C", "2a", 0.395, 0.7578, 0.0446], ["C", "2a", 0.4032, 0.3184, 0.1593], ["C", "2a", 0.4331, 0.7949, 0.8114], ["C", "2a", 0.4479, 0.2808, 0.9137], ["C", "2a", 0.4621, 0.8545, 0.5663], ["H", "2a", 0.0003, -0.0088, 0.5983], ["H", "2a", 0.037, 0.6191, 0.1615], ["H", "2a", 0.0571, 0.734, 0.416], ["H", "2a", 0.0832, 0.9824, 0.2731], ["H", "2a", 0.092, 0.964, 0.0887], ["H", "2a", 0.1455, 0.7091, 0.8728], ["H", "2a", 0.1109, 0.3232, 0.0534], ["H", "2a", 0.1406, 0.1689, 0.5721], ["H", "2a", 0.1573, 0.0545, 0.8223], ["H", "2a", 0.2082, 0.4129, 0.7691], ["H", "2a", 0.1864, 0.3769, 0.2524], ["H", "2a", 0.2431, 0.7928, 0.6505], ["H", "2a", 0.3061, 0.4166, 0.4924], ["H", "2a", 0.3141, 0.7296, 0.1243], ["H", "2a", 0.4113, 0.2711, 0.8029], ["O", "2a", 0.0316, 0.695, 0.84], ["N", "2a", 0.1891, 0.3509, 0.9802], ["N", "2a", 0.3333, 0.7636, 0.9132], ["Cl", "2a", 0.3805, 0.8814, 0.3952]], "relaxed_in": "r²SCAN+rVV10", "starting_structure": "a measured one from the Crystallography Open Database"}, "ground_state": {"method": "r²SCAN+rVV10", "program": "dft", "energy_above_hull_meV_per_atom": 192, "magnetic_order": "none"}, "notes_on_the_results": {"notes": ["Among the atoms of Cl, Vzz lies along 2 different directions.", "By Löwdin's projections, Cl's p orbital along the axis of Vzz holds 1.28 electrons, and the two across it 1.94 each on average. These counts move charge from anions to cations, so they compare only between sites with like neighbours, and to about 0.03 electron. In our tests such counts followed large changes of a gradient, but not always those of about 10%.", "Where the asymmetry is near 1, Vzz's sign and axis say little."]}, "run_times": {"this_property": ["r²SCAN+rVV10 single point with electric field gradients (64 atoms, 72 k-points): 31 s on 16 vCPUs (Intel Xeon).", "r²SCAN+rVV10 single point (64 atoms, 72 k-points): 58 s on 16 vCPUs (Intel Xeon).", "Together these used 24 vCPU-minutes."]}}